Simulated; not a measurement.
{"formula": "Ti3O3N2", "space_group": "Cmcm", "property": "point defect", "of": {"defect": "interstitial H"}, "method": {"name": "HSE06 supercell at one k-point, with the atoms held where r²SCAN left them after a search in PBEsol, and corrected for its size", "program": "VASP 6.6.1, with our DFT code for the band gap and the permittivities, and pydefect 0.10.1 for the correction", "known_error": "Hydrogen's levels were 0.09 eV from measured ones on average in eight semiconductors."}, "notes": ["Charges from +1 to −1 were calculated, in a supercell of 80 atoms whose images lie 9.7 Å apart. There, at one mean-value k-point, away from Γ, VASP relaxed 13 defect structures with PBEsol, and then, with r²SCAN, the best at each charge that the defect held. A relaxation stops, often at its first step in the second functional, once it is predicted to gain under 4 meV more in the first or 8 meV in the second, and that gain is counted. One that runs out of steps may have up to 50 meV left. The size correction (after Kumagai and Oba) uses a static permittivity of 22 to 58 by axis.", "Only its likeliest places were calculated, so a lower one may have been missed. Only the nearest neighbours are listed, so longer bonds may be left out.", "A shallow level's depth isn't the hybrid's own, since the model takes its mass and permittivity from the study in r²SCAN. In such a compound of Ti, HSE06's gap may be too wide as well as too narrow, and the levels' depths err with it.", "The remaining notes are on the crystal's structure and ground state.", "The gap in r²SCAN is typically 20 to 30% too narrow, by our tests."], "caution": "Some of these results are doubtful; see the notes after them.", "values": {"host_band_gap_eV": 2.73, "stable_charges": [1, 0], "transition_levels": [{"charges": "+1/0", "above_valence_band_eV": 2.72, "below_conduction_band_eV": 0.01, "kind": "shallow donor"}]}, "structure": {"cell": {"a": 3.814, "b": 9.749, "c": 9.833}, "sites": [["Ti", "4c", 0, 0.1992, 0.25], ["Ti", "8f", 0, 0.1433, 0.5528], ["O", "4c", 0, 0.7511, 0.25], ["O", "8f", 0, 0.0449, 0.118], ["N", "8f", 0, 0.3071, 0.0772]], "relaxed_in": "r²SCAN", "starting_structure": "a calculated one from the Materials Project"}, "ground_state": {"method": "r²SCAN", "program": "our DFT code", "energy_above_hull_meV_per_atom": 14, "magnetic_order": "none"}, "notes_on_the_results": {"notes": ["VASP then ran HSE06 on three of the defect's structures and on the perfect cell, with the atoms held. Those are the states that were stable in r²SCAN or might become so, and the hybrid hasn't tested any other charge. The valence-band top is the perfect cell's highest level, moved by r²SCAN's step from its k-point to the true top, and the gap of 2.7 eV is HSE06's by our DFT code.", "As the Fermi level rises through the gap, the defect's charge goes from +1 to 0. (+1/0) is shallow: no deeper state of its electron was found, and a hydrogen-like model with a calculated band mass of 1 free-electron masses binds it by roughly 0.011 eV. No negative state was found to be stable in the gap (though the crossing (+1/−1) lies only 0.32 eV inside the conduction band).", "Counting from the valence-band top, the study from r²SCAN's energies, in the same gap, has (+1/0) shallow, about 0.011 eV from the conduction-band bottom by a hydrogen-like model.", "At a charge of +1, it has 1 N at 1.04 Å.", "In HSE06 some of the charge is in a band at a charge of 0, so that state is left out.", "These further numbers aren't settled. A state at a charge of 0 isn't counted, since some of the charge is in a band. If it is counted, then by HSE06's own states, at +1, 0 and −1, (+1/0) lies 0.01 eV inside the conduction band. The energy of so spread an electron depends on the cell. At its one k-point, the perfect crystal's lowest empty level lies 0.25 eV above the conduction-band bottom, and the electron gains up to 0.14 eV by exchange with itself.", "Another form of this crystal is 4 meV per atom lower, so this one may be unstable to a distortion that this supercell can't hold."]}, "run_times": {"this_property": ["Our DFT code, r²SCAN single point (16 atoms, 48 k-points): 15 s on 4 vCPUs (Intel Xeon).", "Our DFT code, HSE06 single point with band energies (16 atoms, 81 k-points, bands at 3 k-points): 98 s on 16 vCPUs (AMD EPYC).", "Our DFT code, r²SCAN single point with band energies (16 atoms, 108 k-points, bands at 4 k-points): 11 s on 4 vCPUs (AMD EPYC).", "Our DFT code, r²SCAN DFPT Γ-point phonons, permittivity and Born charges with their ground state (16 atoms, 80 k-points, further k-points of its own for the field's response): 36 s on 16 vCPUs (AMD EPYC).", "pydefect, finite-size charge corrections, 17 runs: 2 to 4 s each on 4 vCPUs, summing to 43 s.", "Its runs, timed or not, include those on the perfect crystal, and the semilocal search for the defect's structures."]}}